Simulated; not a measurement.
{"material": "amorphous Sc₀.₆Al₀.₄O₁.₅ on AlGaAs₂", "family": "amorphous insulators on silicon, germanium and other cubic channels", "design": {"channel": "AlGaAs2", "host": "Sc", "guest": "Al", "share": 0.4, "nitrogen": 0}, "what": "one periodic stack of amorphous Sc₀.₆Al₀.₄O₁.₅ and AlGaAs₂(001), with two interfaces", "formula": "Al47Ga24Sc35As40O99", "method": "A stack is periodic, with two abrupt interfaces on AlGaAs₂(001), and has no native oxide, interlayer, hydrogen or fixed charge. Both of the channel's faces end in Al and Ga. The insulator has just enough extra anions to take the electrons of the faces' cut bonds. The channel is an unstrained, ordered cell of eight atoms, and not a random alloy. The insulator was melted and quenched between the faces by the learned potential PET-MAD, with every mass set to 25 u, under restraints that keep the channel whole, its back bonds free of anions, the anions apart and the film unpolarised. Then r²SCAN relaxed it for up to about eight steps at one k-point, with the channel's inner planes held, and lined up the two sides by the potentials at their atoms. The insulator's edges are medians over 6 cells of the glass alone, which PET-MAD quenched and r²SCAN relaxed. They are from PBE0 with 1/ε∞ of exact exchange, in one snapshot of PET-MAD's zero-point and 300 K vibrations. The channel's edges are HSE06's at r²SCAN's lattice, with the valence edge raised as spin–orbit coupling raises r²SCAN's. The code is our DFT code, but for the channel's lattice and spin–orbit shift and the glass's ε∞, which are VASP's.", "check_against_measurements": {"summary": "This method failed its check, against internal photoemission from one group on 12 channels and photoemission from seven groups on silicon. Between channels, a change in the insulator's conduction edge over the channel's valence edge was 0.68 eV off (root mean square), where 0.5 was allowed and predicting no change gives 0.70. A change of insulator was 0.69 eV off for electrons, against 0.64, and 0.87 for holes, against 0.92. Without silica, both were about twice as far off as predicting no change. Against internal photoemission, the conduction edges of insulators other than silica lay 0.5 eV too low on silicon, on average, and 0.5 eV too high on germanium. Barriers for holes were 0.7 eV too high on average, and Al₂O₃'s and HfO₂'s on silicon 0.9 to 2.3 eV too high. Nine of the alloy channels weren't compared, SiGe among them. The channel's gap, which the barrier for electrons subtracts, is unchecked, as are the density, the permittivity and the bonds.", "properties": {}}, "caveats": ["The potential feels no long-range field, and it sets where the ions near the interface end up, and so the interface's dipole. Melting eight pairs again in r²SCAN moved their mean barriers by up to 0.7 eV, and the standard errors leave that out.", "A stack has a gap if r²SCAN gives it over 0.3 eV at its one k-point. The others are averaged in, and the mean is unsound if they are the majority.", "By our own rule, a cell is partly crystallised if its cations' strongest Bragg peak is over half a perfect crystal's. Glassy ones have 0.15 to 0.4 of it, and some lie between.", "The hybrid's gaps of these glasses can miss those of real films by about 2 eV either way. Silica's is 9.9 eV against a measured 8.9 (Afanas'ev and Stesmans, 2000)."], "this_stack": {"electron_barrier_ev": 1.536, "hole_barrier_ev": 3.18, "r2scan_gap_at_one_k_point_ev": 2.04}, "mean_of_all_stacks": {"electron_barrier_ev": 1.569, "hole_barrier_ev": 3.147, "percent_with_a_gap": 100.0}, "partly_crystallised": false, "strongest_bragg_peak_of_the_cations": 0.206, "mean_atom_of_the_channel_faces": {"bonds_to_insulator_anions": 1.938, "bonds_to_insulator_cations": 0.25, "bonds_along_the_face": 0.0, "share_with_under_four_bonds": 0.062}, "largest_force_left_ev_angstrom": 0.078, "quench_ps": 14.1, "structure_from_learned_potential": {"lattice_angstrom": [[11.347, 0.0, 0.0], [0.0, 11.347, 0.0], [0.0, 0.0, 32.265]], "sites_fractional": [["Al", 0.0356, 0.0154, 0.4448], ["Ga", 0.2265, 0.2389, 0.4356], ["Al", 0.9777, 0.5027, 0.445], ["Ga", 0.2955, 0.7752, 0.4412], ["Al", 0.4968, 0.0108, 0.4382], ["Ga", 0.8123, 0.2648, 0.4466], ["Al", 0.5251, 0.5157, 0.4344], ["Ga", 0.7317, 0.7297, 0.4389], ["As", 0.1171, 0.3884, 0.3979], ["As", 0.3778, 0.1391, 0.3943], ["As", 0.1336, 0.8702, 0.3999], ["As", 0.3832, 0.6283, 0.3945], ["As", 0.6436, 0.3642, 0.4001], ["As", 0.8939, 0.1211, 0.3983], ["As", 0.63, 0.8826, 0.3975], ["As", 0.8733, 0.6261, 0.395], ["Al", 0.0042, 0.255, 0.3521], ["Ga", 0.2532, 0.0016, 0.3531], ["Al", 0.0035, 0.7523, 0.3533], ["Ga", 0.2505, 0.5027, 0.3527], ["Al", 0.509, 0.2575, 0.3524], ["Ga", 0.7554, 0.0036, 0.3532], ["Al", 0.5062, 0.7573, 0.3516], ["Ga", 0.7505, 0.4969, 0.3523], ["As", 0.1246, 0.125, 0.3077], ["As", 0.3754, 0.375, 0.3077], ["As", 0.1246, 0.625, 0.3077], ["As", 0.3754, 0.875, 0.3077], ["As", 0.6246, 0.125, 0.3077], ["As", 0.8754, 0.375, 0.3077], ["As", 0.6246, 0.625, 0.3077], ["As", 0.8754, 0.875, 0.3077], ["Al", 0.0, 0.0, 0.2638], ["Ga", 0.25, 0.25, 0.2638], ["Al", 0.0, 0.5, 0.2638], ["Ga", 0.25, 0.75, 0.2638], ["Al", 0.5, 0.0, 0.2638], ["Ga", 0.75, 0.25, 0.2638], ["Al", 0.5, 0.5, 0.2638], ["Ga", 0.75, 0.75, 0.2638], ["As", 0.1246, 0.375, 0.2198], ["As", 0.3754, 0.125, 0.2198], ["As", 0.1246, 0.875, 0.2198], ["As", 0.3754, 0.625, 0.2198], ["As", 0.6246, 0.375, 0.2198], ["As", 0.8754, 0.125, 0.2198], ["As", 0.6246, 0.875, 0.2198], ["As", 0.8754, 0.625, 0.2198], ["Al", 0.0, 0.25, 0.1758], ["Ga", 0.25, 0.0, 0.1758], ["Al", 0.0, 0.75, 0.1758], ["Ga", 0.25, 0.5, 0.1758], ["Al", 0.5, 0.25, 0.1758], ["Ga", 0.75, 0.0, 0.1758], ["Al", 0.5, 0.75, 0.1758], ["Ga", 0.75, 0.5, 0.1758], ["As", 0.1246, 0.125, 0.1319], ["As", 0.3754, 0.375, 0.1319], ["As", 0.1246, 0.625, 0.1319], ["As", 0.3754, 0.875, 0.1319], ["As", 0.6246, 0.125, 0.1319], ["As", 0.8754, 0.375, 0.1319], ["As", 0.6246, 0.625, 0.1319], ["As", 0.8754, 0.875, 0.1319], ["Al", 0.0002, 0.0034, 0.0895], ["Ga", 0.2441, 0.2567, 0.0872], ["Al", 0.0012, 0.5041, 0.0866], ["Ga", 0.2516, 0.7457, 0.0878], ["Al", 0.5028, 0.0032, 0.0864], ["Ga", 0.7462, 0.2526, 0.0876], ["Al", 0.5005, 0.5033, 0.086], ["Ga", 0.7472, 0.7492, 0.0862], ["As", 0.1271, 0.3857, 0.0404], ["As", 0.3803, 0.1441, 0.0441], ["As", 0.122, 0.8733, 0.0471], ["As", 0.3804, 0.6328, 0.04], ["As", 0.6224, 0.377, 0.041], ["As", 0.8874, 0.1393, 0.0475], ["As", 0.6237, 0.8756, 0.04], ["As", 0.8805, 0.6311, 0.0421], ["Al", 0.9922, 0.2698, 0.9961], ["Ga", 0.2812, 0.9772, 0.0163], ["Al", 0.9924, 0.773, 0.9966], ["Ga", 0.2711, 0.4945, 0.9956], ["Al", 0.48, 0.2792, 0.9923], ["Ga", 0.7837, 0.9911, 0.0095], ["Al", 0.4692, 0.7819, 0.992], ["Ga", 0.7805, 0.4769, 0.0022], ["O", 0.8338, 0.4997, 0.8571], ["Sc", 0.8677, 0.3567, 0.537], ["O", 0.5343, 0.047, 0.4892], ["O", 0.1856, 0.1091, 0.6332], ["Sc", 0.6798, 0.044, 0.6151], ["Al", 0.4751, 0.4002, 0.8303], ["O", 0.6258, 0.6151, 0.4583], ["O", 0.6893, 0.3839, 0.5321], ["O", 0.6127, 0.0696, 0.8862], ["Sc", 0.9658, 0.7767, 0.5075], ["O", 0.4658, 0.6388, 0.7333], ["Sc", 0.9969, 0.7833, 0.8382], ["O", 0.8786, 0.0311, 0.6177], ["O", 0.0801, 0.1969, 0.9622], ["O", 0.4219, 0.4658, 0.8758], ["Sc", 0.6406, 0.1626, 0.5251], ["O", 0.7754, 0.0556, 0.9553], ["Al", 0.8565, 0.2402, 0.7748], ["Al", 0.1035, 0.5598, 0.5282], ["Sc", 0.7094, 0.1794, 0.8479], ["O", 0.6295, 0.0921, 0.6764], ["Al", 0.1119, 0.3118, 0.8783], ["O", 0.6724, 0.2035, 0.5882], ["O", 0.3852, 0.3857, 0.9694], ["Sc", 0.6405, 0.034, 0.7336], ["O", 0.0609, 0.0162, 0.7082], ["Al", 0.1691, 0.9052, 0.8977], ["O", 0.4947, 0.006, 0.6014], ["O", 0.723, 0.1673, 0.7641], ["O", 0.2994, 0.0434, 0.5373], ["Al", 0.4842, 0.888, 0.8113], ["Al", 0.2804, 0.2987, 0.746], ["Sc", 0.1872, 0.9547, 0.6686], ["O", 0.7098, 0.6346, 0.5546], ["O", 0.2492, 0.2944, 0.901], ["O", 0.0764, 0.9268, 0.8536], ["Al", 0.9953, 0.5033, 0.8512], ["Al", 0.888, 0.9554, 0.9313], ["O", 0.1195, 0.4064, 0.8351], ["O", 0.1648, 0.3975, 0.7522], ["O", 0.3704, 0.8926, 0.9825], ["O", 0.0025, 0.4062, 0.8984], ["O", 0.8948, 0.3932, 0.4708], ["O", 0.5206, 0.7163, 0.947], ["Al", 0.9725, 0.0692, 0.8426], ["Sc", 0.7726, 0.5372, 0.8019], ["O", 0.8315, 0.815, 0.8277], ["O", 0.0702, 0.3171, 0.6351], ["O", 0.8542, 0.0165, 0.8768], ["Al", 0.1274, 0.1115, 0.9224], ["O", 0.497, 0.1665, 0.7433], ["Sc", 0.9963, 0.4375, 0.7339], ["O", 0.0091, 0.1616, 0.5557], ["O", 0.3067, 0.7601, 0.4987], ["O", 0.3919, 0.0179, 0.817], ["O", 0.4941, 0.7405, 0.661], ["O", 0.5691, 0.3817, 0.7075], ["O", 0.7954, 0.8284, 0.9193], ["Sc", 0.3981, 0.7929, 0.7079], ["Al", 0.7334, 0.8276, 0.7861], ["O", 0.9533, 0.7625, 0.6886], ["O", 0.0922, 0.5929, 0.7223], ["Sc", 0.6148, 0.3184, 0.7626], ["O", 0.0316, 0.6038, 0.4814], ["Sc", 0.6914, 0.6892, 0.9302], ["Sc", 0.3698, 0.0495, 0.7536], ["O", 0.8791, 0.3611, 0.9775], ["Al", 0.749, 0.5605, 0.6004], ["O", 0.1278, 0.1262, 0.4624], ["O", 0.795, 0.3867, 0.769], ["O", 0.3239, 0.2862, 0.6945], ["O", 0.9702, 0.552, 0.7927], ["Sc", 0.246, 0.2771, 0.6362], ["O", 0.7809, 0.9077, 0.7423], ["O", 0.4432, 0.2694, 0.6246], ["Sc", 0.9586, 0.898, 0.7398], ["O", 0.4692, 0.4567, 0.4794], ["O", 0.8993, 0.8918, 0.9861], ["Sc", 0.5735, 0.5722, 0.6841], ["Al", 0.223, 0.4572, 0.7992], ["Sc", 0.4212, 0.0483, 0.8775], ["O", 0.488, 0.9041, 0.753], ["Sc", 0.9959, 0.4727, 0.6187], ["O", 0.9926, 0.0387, 0.7859], ["O", 0.6254, 0.5025, 0.627], ["O", 0.2204, 0.783, 0.6908], ["O", 0.455, 0.7324, 0.8165], ["Al", 0.3317, 0.4148, 0.9167], ["O", 0.2425, 0.769, 0.9002], ["O", 0.0684, 0.1629, 0.8739], ["O", 0.22, 0.6076, 0.7995], ["O", 0.0613, 0.6989, 0.9583], ["O", 0.9822, 0.9499, 0.4904], ["O", 0.2214, 0.1576, 0.7587], ["O", 0.051, 0.6381, 0.8725], ["Sc", 0.0179, 0.1499, 0.6175], ["Sc", 0.8874, 0.0339, 0.5373], ["O", 0.688, 0.8572, 0.6093], ["O", 0.7161, 0.0078, 0.5453], ["O", 0.4782, 0.5066, 0.558], ["O", 0.4784, 0.8887, 0.8734], ["Sc", 0.7056, 0.8158, 0.5457], ["O", 0.8505, 0.6585, 0.6247], ["O", 0.9792, 0.2487, 0.7419], ["O", 0.0397, 0.7848, 0.7776], ["Al", 0.1009, 0.6903, 0.6808], ["O", 0.4872, 0.2528, 0.5417], ["Al", 0.0721, 0.1235, 0.7492], ["O", 0.9288, 0.4951, 0.6804], ["Sc", 0.4532, 0.7203, 0.8828], ["O", 0.8361, 0.4303, 0.5946], ["Sc", 0.5003, 0.237, 0.6827], ["O", 0.2413, 0.5346, 0.9371], ["O", 0.2608, 0.2887, 0.4882], ["O", 0.5716, 0.4917, 0.7992], ["O", 0.388, 0.9089, 0.4503], ["O", 0.0206, 0.4504, 0.5525], ["O", 0.877, 0.2015, 0.8266], ["O", 0.052, 0.9701, 0.9302], ["O", 0.0842, 0.8594, 0.6229], ["O", 0.8074, 0.1921, 0.501], ["O", 0.7451, 0.5297, 0.9482], ["O", 0.7225, 0.624, 0.7025], ["Al", 0.6692, 0.1461, 0.9313], ["Sc", 0.6108, 0.5305, 0.5163], ["Sc", 0.8339, 0.4045, 0.9147], ["Sc", 0.3996, 0.1429, 0.5785], ["O", 0.338, 0.9771, 0.6979], ["O", 0.2606, 0.2659, 0.5718], ["Sc", 0.7046, 0.8943, 0.8704], ["O", 0.7961, 0.7758, 0.4889], ["O", 0.6301, 0.7125, 0.8754], ["O", 0.1129, 0.619, 0.6319], ["Sc", 0.3648, 0.3861, 0.524], ["Al", 0.8563, 0.6347, 0.6791], ["Sc", 0.1787, 0.1692, 0.525], ["Al", 0.5305, 0.6381, 0.7819], ["Sc", 0.4999, 0.832, 0.6086], ["O", 0.2526, 0.5277, 0.5317], ["O", 0.6382, 0.9292, 0.8112], ["Sc", 0.8986, 0.847, 0.6198], ["O", 0.7381, 0.2608, 0.9024], ["O", 0.0847, 0.7026, 0.5511], ["O", 0.3119, 0.7555, 0.5915], ["Sc", 0.4041, 0.9177, 0.513], ["O", 0.8909, 0.8524, 0.5581], ["O", 0.2601, 0.032, 0.9067], ["O", 0.5458, 0.1898, 0.9572], ["Al", 0.157, 0.7393, 0.598], ["Sc", 0.5791, 0.3577, 0.589], ["O", 0.3551, 0.3698, 0.7931], ["Al", 0.1475, 0.6531, 0.9176], ["O", 0.5723, 0.2778, 0.8267], ["Sc", 0.3687, 0.6568, 0.5443], ["Al", 0.0953, 0.643, 0.7724], ["O", 0.6812, 0.6845, 0.7822], ["O", 0.5151, 0.7966, 0.545]]}, "structure_after_r2scan": {"lattice_angstrom": [[11.347, 0.0, 0.0], [0.0, 11.347, 0.0], [0.0, 0.0, 32.265]], "sites_fractional": [["Al", 0.0269, 0.0093, 0.444], ["Ga", 0.2175, 0.2325, 0.4362], ["Al", 0.9694, 0.4966, 0.4446], ["Ga", 0.287, 0.7694, 0.4409], ["Al", 0.4897, 0.0035, 0.438], ["Ga", 0.8019, 0.2604, 0.4462], ["Al", 0.5165, 0.5113, 0.4337], ["Ga", 0.723, 0.7242, 0.4385], ["As", 0.1127, 0.3845, 0.3984], ["As", 0.3718, 0.1359, 0.3952], ["As", 0.1285, 0.8667, 0.3995], ["As", 0.3768, 0.6254, 0.3941], ["As", 0.6381, 0.3611, 0.3997], ["As", 0.8873, 0.1186, 0.3981], ["As", 0.6262, 0.8796, 0.3972], ["As", 0.868, 0.6235, 0.3951], ["Al", 0.0007, 0.2519, 0.3523], ["Ga", 0.2502, 0.9986, 0.3531], ["Al", 0.9997, 0.7489, 0.3531], ["Ga", 0.2463, 0.4989, 0.3524], ["Al", 0.5039, 0.253, 0.3524], ["Ga", 0.7523, 0.0009, 0.3527], ["Al", 0.5023, 0.7542, 0.3516], ["Ga", 0.7476, 0.4943, 0.352], ["As", 0.1246, 0.125, 0.3077], ["As", 0.3754, 0.375, 0.3077], ["As", 0.1246, 0.625, 0.3077], ["As", 0.3754, 0.875, 0.3077], ["As", 0.6246, 0.125, 0.3077], ["As", 0.8754, 0.375, 0.3077], ["As", 0.6246, 0.625, 0.3077], ["As", 0.8754, 0.875, 0.3077], ["Al", 0.0, 0.0, 0.2638], ["Ga", 0.25, 0.25, 0.2638], ["Al", 0.0, 0.5, 0.2638], ["Ga", 0.25, 0.75, 0.2638], ["Al", 0.5, 0.0, 0.2638], ["Ga", 0.75, 0.25, 0.2638], ["Al", 0.5, 0.5, 0.2638], ["Ga", 0.75, 0.75, 0.2638], ["As", 0.1246, 0.375, 0.2198], ["As", 0.3754, 0.125, 0.2198], ["As", 0.1246, 0.875, 0.2198], ["As", 0.3754, 0.625, 0.2198], ["As", 0.6246, 0.375, 0.2198], ["As", 0.8754, 0.125, 0.2198], ["As", 0.6246, 0.875, 0.2198], ["As", 0.8754, 0.625, 0.2198], ["Al", 0.0, 0.25, 0.1758], ["Ga", 0.25, 0.0, 0.1758], ["Al", 0.0, 0.75, 0.1758], ["Ga", 0.25, 0.5, 0.1758], ["Al", 0.5, 0.25, 0.1758], ["Ga", 0.75, 0.0, 0.1758], ["Al", 0.5, 0.75, 0.1758], ["Ga", 0.75, 0.5, 0.1758], ["As", 0.1246, 0.125, 0.1319], ["As", 0.3754, 0.375, 0.1319], ["As", 0.1246, 0.625, 0.1319], ["As", 0.3754, 0.875, 0.1319], ["As", 0.6246, 0.125, 0.1319], ["As", 0.8754, 0.375, 0.1319], ["As", 0.6246, 0.625, 0.1319], ["As", 0.8754, 0.875, 0.1319], ["Al", 0.0014, 0.0009, 0.089], ["Ga", 0.2451, 0.2542, 0.0876], ["Al", 0.002, 0.5017, 0.0865], ["Ga", 0.2516, 0.7444, 0.0876], ["Al", 0.503, 0.0005, 0.0864], ["Ga", 0.7468, 0.2503, 0.0876], ["Al", 0.5014, 0.5004, 0.0857], ["Ga", 0.7477, 0.7468, 0.0864], ["As", 0.1242, 0.3776, 0.0402], ["As", 0.3776, 0.1383, 0.044], ["As", 0.1201, 0.8685, 0.0457], ["As", 0.3757, 0.6258, 0.0397], ["As", 0.619, 0.3693, 0.0405], ["As", 0.8832, 0.1317, 0.0467], ["As", 0.6181, 0.8667, 0.0401], ["As", 0.8772, 0.6244, 0.0419], ["Al", 0.9904, 0.2586, 0.996], ["Ga", 0.2789, 0.973, 0.0145], ["Al", 0.9875, 0.7652, 0.9967], ["Ga", 0.2661, 0.4855, 0.9956], ["Al", 0.4742, 0.2702, 0.9921], ["Ga", 0.7767, 0.9817, 0.0098], ["Al", 0.463, 0.7718, 0.9915], ["Ga", 0.7789, 0.4663, 0.0025], ["O", 0.8207, 0.4792, 0.8576], ["Sc", 0.8569, 0.3496, 0.536], ["O", 0.5243, 0.0388, 0.4894], ["O", 0.1683, 0.0975, 0.6345], ["Sc", 0.6683, 0.0349, 0.6151], ["Al", 0.4601, 0.385, 0.8304], ["O", 0.6178, 0.6092, 0.4578], ["O", 0.6785, 0.3755, 0.5313], ["O", 0.5988, 0.0517, 0.8863], ["Sc", 0.955, 0.7692, 0.5074], ["O", 0.452, 0.6232, 0.7325], ["Sc", 0.9823, 0.7638, 0.8391], ["O", 0.8629, 0.0208, 0.6187], ["O", 0.0776, 0.1837, 0.9621], ["O", 0.4125, 0.4602, 0.8754], ["Sc", 0.6299, 0.155, 0.5247], ["O", 0.7639, 0.0409, 0.9549], ["Al", 0.8412, 0.2234, 0.7752], ["Al", 0.0914, 0.5525, 0.5286], ["Sc", 0.6946, 0.1615, 0.8474], ["O", 0.6152, 0.0767, 0.6769], ["Al", 0.1023, 0.2942, 0.8784], ["O", 0.6594, 0.1943, 0.5878], ["O", 0.379, 0.3769, 0.969], ["Sc", 0.6247, 0.0173, 0.7344], ["O", 0.0457, 0.9991, 0.7089], ["Al", 0.1555, 0.8868, 0.8972], ["O", 0.4832, 0.9962, 0.6006], ["O", 0.7066, 0.1509, 0.7653], ["O", 0.2892, 0.0365, 0.5366], ["Al", 0.4712, 0.869, 0.812], ["Al", 0.2664, 0.2809, 0.7459], ["Sc", 0.1726, 0.9412, 0.6691], ["O", 0.6993, 0.6263, 0.5538], ["O", 0.244, 0.2859, 0.8981], ["O", 0.0624, 0.9083, 0.8533], ["Al", 0.9812, 0.4831, 0.8518], ["Al", 0.8737, 0.9382, 0.9313], ["O", 0.1013, 0.385, 0.834], ["O", 0.1495, 0.3786, 0.7514], ["O", 0.3695, 0.8865, 0.9816], ["O", 0.9917, 0.3867, 0.8987], ["O", 0.8844, 0.388, 0.4703], ["O", 0.5109, 0.7009, 0.9467], ["Al", 0.9594, 0.0514, 0.843], ["Sc", 0.7592, 0.5204, 0.803], ["O", 0.8173, 0.7947, 0.8275], ["O", 0.0558, 0.3058, 0.6347], ["O", 0.8406, 0.9967, 0.8764], ["Al", 0.1127, 0.0908, 0.9228], ["O", 0.4817, 0.1493, 0.7435], ["Sc", 0.9809, 0.4204, 0.7331], ["O", 0.9971, 0.1496, 0.5563], ["O", 0.2959, 0.7542, 0.4985], ["O", 0.3798, 0.9988, 0.8181], ["O", 0.4803, 0.7289, 0.6607], ["O", 0.5553, 0.3649, 0.7073], ["O", 0.7819, 0.8111, 0.9196], ["Sc", 0.3836, 0.7778, 0.708], ["Al", 0.7191, 0.8094, 0.786], ["O", 0.9405, 0.7473, 0.6897], ["O", 0.0773, 0.5759, 0.7225], ["Sc", 0.5993, 0.3026, 0.7629], ["O", 0.0207, 0.5969, 0.4817], ["Sc", 0.6811, 0.6704, 0.9305], ["Sc", 0.3552, 0.0314, 0.7549], ["O", 0.8758, 0.349, 0.9779], ["Al", 0.7361, 0.5527, 0.5998], ["O", 0.119, 0.1189, 0.4624], ["O", 0.7791, 0.3694, 0.7698], ["O", 0.3104, 0.2696, 0.6944], ["O", 0.9542, 0.535, 0.793], ["Sc", 0.2313, 0.2636, 0.6363], ["O", 0.7662, 0.8918, 0.7428], ["O", 0.4318, 0.2588, 0.6244], ["Sc", 0.9443, 0.881, 0.7407], ["O", 0.4583, 0.4528, 0.4786], ["O", 0.8889, 0.8795, 0.9862], ["Sc", 0.5593, 0.5585, 0.6837], ["Al", 0.206, 0.4371, 0.7989], ["Sc", 0.4096, 0.0261, 0.8788], ["O", 0.4735, 0.8875, 0.7535], ["Sc", 0.9821, 0.4621, 0.6184], ["O", 0.9798, 0.0213, 0.7866], ["O", 0.6125, 0.494, 0.6261], ["O", 0.2057, 0.7684, 0.6912], ["O", 0.4422, 0.7137, 0.8163], ["Al", 0.3232, 0.4047, 0.9165], ["O", 0.2297, 0.7518, 0.8986], ["O", 0.0563, 0.1455, 0.8744], ["O", 0.2033, 0.587, 0.7995], ["O", 0.0527, 0.6907, 0.9576], ["O", 0.9715, 0.9422, 0.4892], ["O", 0.2068, 0.1402, 0.7584], ["O", 0.0369, 0.6182, 0.8731], ["Sc", 0.002, 0.1385, 0.6183], ["Sc", 0.876, 0.0265, 0.5354], ["O", 0.6765, 0.8474, 0.6087], ["O", 0.7048, 0.9998, 0.545], ["O", 0.4674, 0.4987, 0.5574], ["O", 0.4687, 0.8673, 0.8734], ["Sc", 0.6936, 0.8086, 0.5447], ["O", 0.8363, 0.6492, 0.625], ["O", 0.9629, 0.2309, 0.7418], ["O", 0.026, 0.7674, 0.7783], ["Al", 0.0866, 0.6752, 0.6818], ["O", 0.4764, 0.2469, 0.5411], ["Al", 0.057, 0.1066, 0.7496], ["O", 0.9136, 0.4818, 0.68], ["Sc", 0.4444, 0.6967, 0.8826], ["O", 0.8229, 0.4221, 0.5938], ["Sc", 0.486, 0.2203, 0.6828], ["O", 0.2313, 0.5223, 0.9372], ["O", 0.2476, 0.283, 0.4891], ["O", 0.5553, 0.4739, 0.7983], ["O", 0.3828, 0.9, 0.4497], ["O", 0.0091, 0.4413, 0.5522], ["O", 0.8627, 0.1827, 0.8267], ["O", 0.0373, 0.9522, 0.9297], ["O", 0.069, 0.849, 0.6233], ["O", 0.7978, 0.1842, 0.5005], ["O", 0.7378, 0.5134, 0.9483], ["O", 0.7079, 0.611, 0.7021], ["Al", 0.6568, 0.1296, 0.931], ["Sc", 0.6001, 0.5226, 0.5155], ["Sc", 0.8233, 0.3847, 0.9156], ["Sc", 0.3899, 0.1345, 0.5776], ["O", 0.3246, 0.9618, 0.6983], ["O", 0.2494, 0.2542, 0.5724], ["Sc", 0.6908, 0.8746, 0.8705], ["O", 0.7852, 0.7709, 0.4888], ["O", 0.6201, 0.6909, 0.8753], ["O", 0.0989, 0.6079, 0.6322], ["Sc", 0.3544, 0.3803, 0.5233], ["Al", 0.842, 0.6224, 0.6792], ["Sc", 0.1666, 0.161, 0.5254], ["Al", 0.5165, 0.6205, 0.7813], ["Sc", 0.4899, 0.822, 0.6085], ["O", 0.2407, 0.5205, 0.5319], ["O", 0.6246, 0.9108, 0.8114], ["Sc", 0.8835, 0.8375, 0.6194], ["O", 0.7261, 0.2426, 0.9018], ["O", 0.0716, 0.6938, 0.5518], ["O", 0.298, 0.7459, 0.5919], ["Sc", 0.3936, 0.9099, 0.5125], ["O", 0.8793, 0.8452, 0.5577], ["O", 0.246, 0.0136, 0.9068], ["O", 0.5356, 0.1779, 0.957], ["Al", 0.1431, 0.7294, 0.5988], ["Sc", 0.5659, 0.3493, 0.589], ["O", 0.3394, 0.3516, 0.7933], ["Al", 0.1357, 0.6376, 0.9174], ["O", 0.5572, 0.2626, 0.8271], ["Sc", 0.356, 0.65, 0.5445], ["Al", 0.0795, 0.6251, 0.7727], ["O", 0.6667, 0.6665, 0.7821], ["O", 0.5032, 0.7873, 0.5447]]}, "definitions": "The barrier for holes is the channel's valence edge less the insulator's, and that for electrons is the insulator's conduction edge less the channel's. By our own rule, the glass's valence edge passes over one filled level for every 20 anions, which in oxides usually puts it 0.2 to 0.7 eV under the highest, and with nitrogen can put it further. Its conduction edge passes over up to as many empty levels that are spread over fewer than ten atoms.", "run_times": ["r²SCAN and HSE06 on the channel's crystal in our DFT code (8 atoms): 41 s on 16 vCPUs (AMD EPYC).", "melt, quench and vibrations of the glass with PET-MAD, 6 runs (115 atoms): 2,468 to 2,528 s each on 4 vCPUs (AMD EPYC).", "r²SCAN relaxation of the glass in our DFT code, 6 runs (115 atoms): 87 to 407 s each on 16 vCPUs (AMD EPYC, Intel Xeon).", "levels of the glass in our DFT code, once with HSE06 and twice with dielectric-dependent PBE0, 6 runs (115 atoms): 326 to 812 s each on 16 vCPUs (AMD EPYC, Intel Xeon).", "melt and quench of the insulator on the channel with PET-MAD, 10 runs (245 atoms): 1,006 to 1,972 s each on 16 vCPUs (AMD EPYC).", "r²SCAN relaxation of the stack in our DFT code, 10 runs (245 atoms): 187 to 433 s each on 16 vCPUs (Intel Xeon)."]}